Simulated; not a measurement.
{"material": "amorphous SiO₂/largely crystalline HfO₂ with an oxide layer of 75% Ta and 25% Gd", "family": "dipole layers between amorphous silica and largely crystalline hafnia", "design": {"dopant": "Gd", "codopant": "Ta", "share": 75}, "added_cations_1e14_per_cm2": {"Gd": 1.81, "Ta": 5.44}, "method": "Learned potentials made this structure. NEP89 quenched the two films, and PET-MAD relaxed them, and then, with every mass set to 25 u, melted the middle of the stack at 5000 K, held it at 3200 K for 4.5 ps, cooled it to 1400 K in 9 ps and then to 100 K, and relaxed it. r²SCAN in VASP at 420 eV (PAW, Γ point, dipole correction) then relaxed it for up to 12 steps, towards 0.12 eV/Å. Atoms tagged 0 stayed where the potentials put them, and those tagged 2 moved as one body. A threshold shift is the vacuum step of a blank, which is the same stack with a layer of HfO₂, less this stack's. The learned potential is poor for open 4f shells, so it melted Y in place of Gd, and only the DFT relaxation tells the two apart. There Gd is trivalent, with its 4f electrons held in the core, so their levels are left out of the gap. Our DFT code has no PAW file of Eu, Gd or Yb with 4f in the core, so VASP calculated these cells. The undoped ones are our DFT code's.", "check_against_measurements": "This method missed its check: for six elements, differences between mean shifts were 0.32 V off, where 0.25 was allowed and predicting no change gives 0.44. That supports a large change's direction, and not its size. The other quantities are unchecked. Measured with Gd alone, in other stacks: about −0.35 V from a cap of unknown dose, though +0.11 V without the gate's silicon overlayer (Caraveo-Frescas et al., Applied Physics Letters, 2012).", "limits": "There is no silicon channel, gate metal or fixed charge, and the layer was put at the interface by hand. The potentials have no explicit long-range electrostatics. PET-MAD's energies favour large dipoles more than r²SCAN's do, so it probably exaggerates differences between layers. The slab's free faces can set its gap. The melt's height is fixed by an assumed volume for each oxide, which the added thickness mostly repeats.", "note": "This is one small glass. Its step scatters from glass to glass by 0.6 to 1.2 V, depending on the layer, so only the mean of many is a prediction. A state's shares are of its weight inside VASP's PAW spheres, and another division would give other shares.", "zero_of_the_shifts": "The blank only adds HfO₂ to HfO₂, which should shift nothing, yet its vacuum step lies 0.26 ± 0.05 V from that of the stack with no layer, for an unknown cause. So the zero of these shifts is unsure by about that much, and those from the blank were mostly more negative than the measured ones. This layer's mean shift is negative from the blank and positive from the stack with no layer, so the calculation doesn't show which way it moves a threshold.", "threshold_shift_of_all_cells_V": {"mean": -0.2, "standard_error": 0.069, "cells": 125, "mean_from_the_stack_with_no_layer": 0.067}, "r2SCAN": {"vacuum_step_hafnia_less_silica_eV": -1.215, "slab_gap_eV": 3.986, "highest_filled_state_shares": {"O": 0.97, "Si": 0.03, "Hf": 0.0, "Ta": 0.0, "Gd": 0.0}, "lowest_empty_state_shares": {"O": 0.12, "Si": 0.0, "Hf": 0.05, "Ta": 0.81, "Gd": 0.01}, "threshold_shift_V": -0.014, "largest_force_left_eV_per_angstrom": 0.179, "dopants": {"Gd": {"effective_coordination_number": 5.7, "oxygen_bond_angstrom": 2.298, "share_of_its_oxygens_on_Si": 0.08, "share_of_its_oxygens_on_Hf": 0.75}, "Ta": {"effective_coordination_number": 4.78, "oxygen_bond_angstrom": 1.936, "share_of_its_oxygens_on_Si": 0.09, "share_of_its_oxygens_on_Hf": 0.57}}, "Si_O_Si_bridges": 45, "oxygens_on_one_Si": 5, "O_O_bonds": 0}, "structure_from_the_learned_potentials": {"cell_angstrom": [10.5, 10.5, 30.0], "elements": "O Si O O Si Si O O O O O Si O Si O Si O O Si O O O O Si Si O Si O Si O Si O O O Si Si O O Si O O O Si O Si O Si Si Si O O O Si Si O O O Si O O O O O O O Si O O O O O O O O O Hf Hf O O O O O O O O Hf O O O O O O O Hf O O O O O O Hf Hf O O O O Hf O Hf Hf O O O Hf Hf O O O O Hf O O O Hf O Hf O O O Hf Hf Hf O Hf O Hf O Hf Hf Hf Hf O O Hf O O O O O Ta Ta Ta O O O O O O Gd Ta O O Ta O O O Ta O O Gd", "tags": "10000011001001100010110110111100101010111001000100110000111000100000101021221112222212211222121221111221111112211112122111212222222222111122111111111111111111111111111111", "positions_angstrom": [[8.361, 9.485, 9.789], [5.124, 1.172, 6.387], [5.323, 3.706, 8.725], [8.865, 1.651, 6.09], [7.66, 2.62, 6.609], [10.136, 1.412, 7.06], [9.808, 0.496, 12.81], [2.835, 0.057, 10.967], [8.237, 4.099, 6.357], [4.528, 6.225, 8.731], [4.732, 8.107, 14.462], [8.641, 9.618, 8.217], [7.549, 8.554, 5.366], [3.921, 2.254, 13.379], [3.415, 2.866, 11.986], [0.167, 6.698, 8.751], [8.772, 8.165, 7.515], [3.753, 8.69, 9.192], [3.025, 10.07, 9.549], [9.89, 0.076, 7.939], [9.863, 4.217, 10.311], [4.977, 1.072, 12.91], [0.75, 8.021, 7.955], [9.604, 7.293, 11.737], [9.759, 9.61, 13.661], [2.434, 0.303, 8.251], [7.244, 8.771, 10.73], [8.04, 7.7, 11.617], [2.351, 3.586, 11.059], [3.234, 4.474, 10.068], [5.025, 7.752, 8.776], [9.002, 6.321, 5.547], [5.954, 1.705, 10.42], [10.246, 2.674, 8.089], [9.089, 1.749, 12.116], [6.013, 2.256, 8.922], [10.293, 8.397, 12.7], [3.163, 4.462, 7.328], [10.345, 2.772, 9.712], [8.049, 3.902, 15.419], [6.485, 9.88, 11.617], [3.552, 1.296, 6.007], [1.809, 5.321, 7.026], [4.718, 3.246, 14.327], [9.44, 5.14, 6.575], [1.423, 5.681, 8.579], [2.34, 0.419, 6.641], [10.249, 4.449, 11.896], [8.935, 7.883, 5.907], [7.305, 10.165, 7.493], [2.519, 1.748, 14.123], [7.511, 1.674, 12.451], [4.047, 4.688, 8.72], [1.264, 8.144, 6.406], [5.156, 1.198, 8.025], [0.493, 4.634, 6.305], [6.176, 7.95, 9.861], [6.183, 0.962, 11.854], [9.412, 1.694, 10.508], [9.471, 5.82, 8.053], [0.996, 1.225, 6.236], [10.416, 8.448, 5.502], [9.652, 5.833, 12.433], [2.024, 6.709, 6.159], [6.22, 2.295, 5.897], [6.49, 9.203, 6.444], [7.465, 2.416, 8.213], [5.609, 8.139, 7.3], [10.311, 7.175, 10.258], [2.268, 9.375, 6.119], [1.399, 2.602, 10.165], [5.518, 10.246, 5.71], [4.462, 5.0, 24.584], [3.024, 5.018, 20.796], [6.946, 10.248, 22.817], [8.421, 3.249, 24.204], [9.524, 6.888, 20.475], [5.552, 8.563, 20.94], [8.001, 10.394, 18.976], [1.696, 3.246, 22.818], [4.464, 8.498, 24.581], [6.943, 3.25, 22.821], [9.668, 3.257, 22.616], [4.464, 1.499, 24.581], [2.432, 3.269, 19.137], [5.831, 5.0, 23.111], [4.421, 10.251, 22.624], [4.211, 8.306, 17.116], [7.833, 3.548, 19.658], [1.696, 6.746, 22.82], [2.022, 1.494, 24.631], [9.716, 1.501, 24.57], [8.325, 1.456, 20.87], [0.583, 4.996, 23.103], [9.67, 6.682, 15.63], [7.276, 8.5, 24.632], [2.021, 4.993, 24.633], [0.383, 1.532, 20.92], [3.029, 8.61, 20.698], [5.588, 1.479, 20.972], [1.583, 1.395, 19.119], [0.586, 8.495, 23.101], [4.418, 6.751, 22.626], [5.544, 4.973, 20.985], [9.254, 4.86, 17.387], [10.247, 2.63, 18.585], [6.92, 1.593, 19.367], [2.957, 10.229, 18.703], [6.686, 8.478, 15.079], [0.586, 1.495, 23.1], [7.277, 1.498, 24.631], [5.468, 10.45, 18.829], [0.176, 6.913, 18.745], [9.398, 10.232, 20.457], [4.056, 3.222, 20.518], [2.022, 8.497, 24.632], [6.402, 5.064, 17.06], [6.945, 6.748, 22.822], [1.699, 10.246, 22.815], [1.612, 5.094, 19.267], [0.392, 8.438, 20.92], [7.964, 6.318, 19.432], [9.714, 5.001, 24.577], [9.536, 3.063, 20.515], [9.716, 8.497, 24.572], [8.422, 6.747, 24.205], [4.416, 3.254, 22.626], [9.669, 6.75, 22.616], [7.274, 4.998, 24.634], [3.167, 3.245, 24.21], [8.422, 10.247, 24.202], [5.833, 1.498, 23.11], [9.672, 10.249, 22.616], [3.168, 10.245, 24.208], [8.371, 8.511, 20.656], [6.465, 5.01, 19.133], [8.282, 9.32, 14.243], [4.135, 6.815, 20.545], [3.168, 6.745, 24.21], [5.834, 8.499, 23.109], [4.244, 10.237, 20.519], [7.608, 2.162, 17.358], [0.079, 4.95, 20.745], [1.631, 8.568, 19.171], [1.505, 8.334, 17.079], [1.366, 4.498, 11.981], [7.105, 6.513, 14.516], [2.046, 6.752, 15.221], [0.348, 10.205, 19.044], [0.737, 6.633, 16.634], [1.322, 1.008, 15.355], [4.413, 0.002, 17.126], [2.678, 6.761, 19.07], [4.433, 1.777, 16.864], [7.352, 7.648, 16.809], [5.368, 3.191, 18.968], [3.048, 1.401, 20.642], [9.674, 3.156, 12.694], [6.873, 8.408, 19.003], [3.252, 8.208, 15.584], [2.998, 10.111, 15.615], [1.725, 1.336, 17.085], [7.912, 5.849, 16.021], [0.38, 9.918, 14.825], [5.929, 10.091, 16.106], [5.374, 6.716, 19.027], [9.188, 3.075, 16.87], [10.316, 2.201, 15.576], [1.439, 5.028, 17.247], [5.916, 3.153, 16.048]]}, "structure_after_r2SCAN": {"cell_angstrom": [10.5, 10.5, 30.0], "elements": "O Si O O Si Si O O O O O Si O Si O Si O O Si O O O O Si Si O Si O Si O Si O O O Si Si O O Si O O O Si O Si O Si Si Si O O O Si Si O O O Si O O O O O O O Si O O O O O O O O O Hf Hf O O O O O O O O Hf O O O O O O O Hf O O O O O O Hf Hf O O O O Hf O Hf Hf O O O Hf Hf O O O O Hf O O O Hf O Hf O O O Hf Hf Hf O Hf O Hf O Hf Hf Hf Hf O O Hf O O O O O Ta Ta Ta O O O O O O Gd Ta O O Ta O O O Ta O O Gd", "tags": "10000011001001100010110110111100101010111001000100110000111000100000101021221112222212211222121221111221111112211112122111212222222222111122111111111111111111111111111111", "positions_angstrom": [[8.388, 9.45, 9.787], [5.124, 1.172, 6.387], [5.323, 3.706, 8.725], [8.865, 1.651, 6.09], [7.66, 2.62, 6.609], [10.136, 1.412, 7.06], [9.97, 0.401, 12.859], [2.832, 0.046, 10.979], [8.237, 4.099, 6.357], [4.528, 6.225, 8.731], [5.128, 7.747, 14.455], [8.641, 9.618, 8.217], [7.549, 8.554, 5.366], [4.146, 2.248, 13.417], [3.502, 2.9, 12.09], [0.167, 6.698, 8.751], [8.772, 8.165, 7.515], [3.753, 8.69, 9.192], [3.022, 10.069, 9.555], [9.89, 0.076, 7.939], [9.929, 4.151, 10.314], [5.133, 1.062, 12.878], [0.75, 8.021, 7.955], [9.647, 7.231, 11.727], [10.002, 9.478, 13.646], [2.434, 0.303, 8.251], [7.281, 8.712, 10.72], [8.084, 7.661, 11.632], [2.443, 3.567, 11.107], [3.285, 4.472, 10.096], [5.025, 7.752, 8.776], [9.002, 6.321, 5.547], [6.039, 1.696, 10.413], [10.246, 2.674, 8.089], [9.263, 1.637, 12.122], [6.013, 2.256, 8.922], [10.455, 8.31, 12.606], [3.163, 4.462, 7.328], [10.446, 2.724, 9.713], [8.525, 3.574, 15.431], [6.523, 9.829, 11.584], [3.552, 1.296, 6.007], [1.809, 5.321, 7.026], [4.992, 3.177, 14.392], [9.44, 5.14, 6.575], [1.423, 5.681, 8.579], [2.34, 0.419, 6.641], [10.317, 4.384, 11.897], [8.935, 7.883, 5.907], [7.305, 10.165, 7.493], [2.858, 1.562, 14.197], [7.677, 1.558, 12.406], [4.047, 4.688, 8.72], [1.264, 8.144, 6.406], [5.156, 1.198, 8.025], [0.493, 4.634, 6.305], [6.206, 7.915, 9.839], [6.316, 0.918, 11.817], [9.584, 1.591, 10.514], [9.471, 5.82, 8.053], [0.996, 1.225, 6.236], [10.416, 8.448, 5.502], [9.687, 5.764, 12.397], [2.024, 6.709, 6.159], [6.22, 2.295, 5.897], [6.49, 9.203, 6.444], [7.465, 2.416, 8.213], [5.609, 8.139, 7.3], [10.308, 7.147, 10.241], [2.268, 9.375, 6.119], [1.508, 2.595, 10.167], [5.518, 10.246, 5.71], [5.008, 4.604, 24.547], [3.592, 4.619, 20.774], [7.493, 9.853, 22.779], [8.968, 2.853, 24.166], [10.071, 6.504, 20.464], [6.093, 8.182, 20.916], [8.546, 10.049, 18.952], [2.243, 2.85, 22.78], [5.01, 8.102, 24.544], [7.49, 2.854, 22.784], [10.215, 2.862, 22.579], [5.011, 1.103, 24.544], [2.993, 2.864, 19.144], [6.378, 4.604, 23.074], [4.968, 9.855, 22.587], [4.651, 7.938, 17.119], [8.394, 3.184, 19.598], [2.243, 6.35, 22.783], [2.568, 1.098, 24.594], [10.263, 1.105, 24.532], [8.864, 1.092, 20.832], [1.129, 4.6, 23.066], [10.158, 6.405, 15.509], [7.822, 8.104, 24.595], [2.567, 4.598, 24.596], [0.914, 1.158, 20.897], [3.576, 8.237, 20.665], [6.136, 1.107, 20.939], [2.118, 1.014, 19.139], [1.132, 8.099, 23.063], [4.964, 6.355, 22.588], [6.106, 4.567, 20.972], [9.943, 4.618, 17.223], [10.783, 2.32, 18.584], [7.464, 1.228, 19.328], [3.462, 9.847, 18.698], [7.068, 8.099, 15.058], [1.133, 1.099, 23.063], [7.823, 1.102, 24.594], [5.979, 10.107, 18.797], [0.71, 6.499, 18.755], [9.927, 9.865, 20.431], [4.614, 2.826, 20.492], [2.568, 8.101, 24.594], [6.996, 4.732, 17.097], [7.492, 6.353, 22.784], [2.245, 9.851, 22.778], [2.174, 4.69, 19.264], [0.948, 8.028, 20.904], [8.51, 5.924, 19.433], [10.261, 4.605, 24.54], [10.066, 2.687, 20.498], [10.263, 8.102, 24.535], [8.969, 6.351, 24.167], [4.963, 2.858, 22.589], [10.215, 6.354, 22.578], [7.821, 4.603, 24.597], [3.713, 2.849, 24.173], [8.969, 9.852, 24.164], [6.38, 1.102, 23.072], [10.218, 9.854, 22.578], [3.715, 9.849, 24.17], [8.936, 8.135, 20.6], [7.01, 4.641, 19.132], [8.555, 9.101, 14.246], [4.666, 6.438, 20.528], [3.715, 6.349, 24.173], [6.381, 8.104, 23.072], [4.791, 9.852, 20.5], [8.106, 1.817, 17.35], [0.628, 4.558, 20.733], [2.16, 8.171, 19.158], [1.953, 7.89, 17.075], [1.43, 4.476, 11.997], [7.545, 6.176, 14.468], [2.487, 6.314, 15.239], [0.892, 9.818, 19.059], [1.153, 6.165, 16.659], [1.778, 0.635, 15.382], [4.868, -0.38, 17.121], [3.198, 6.38, 19.098], [4.883, 1.393, 16.806], [7.829, 7.301, 16.752], [5.902, 2.827, 18.918], [3.598, 1.004, 20.631], [9.8, 3.067, 12.69], [7.408, 8.037, 18.951], [3.646, 7.804, 15.595], [3.383, 9.734, 15.606], [2.176, 0.951, 17.122], [8.444, 5.538, 15.943], [0.68, 9.677, 14.769], [6.376, 9.699, 16.104], [5.892, 6.319, 19.019], [9.689, 2.756, 16.873], [10.764, 1.854, 15.622], [2.052, 4.639, 17.28], [6.326, 2.884, 16.057]]}, "run_times": ["melt and quench of 2 cells with the learned potential PET-MAD, 64 runs (170 atoms): 2,797 to 6,468 s each on 4 vCPUs (AMD EPYC, Intel Xeon).", "r²SCAN relaxation in VASP, 127 runs (170 atoms): 1,144 to 11,300 s each on 16 vCPUs (AMD EPYC, Intel Xeon).", "HSE06 single point in VASP, 4 runs (170 atoms): 1,618 to 2,633 s each on 16 vCPUs (AMD EPYC)."]}